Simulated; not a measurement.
{"formula": "CsAsBrF3", "space_group": "P-1", "property": "relaxed structure and formation energy", "method": {"name": "r²SCAN", "program": "dft", "known_error": "On oxides and halides in our tests, it missed measured formation enthalpies by 0.07 eV per atom and volumes by 1% on average. Its competing phases and elements may have used any of our builds. Put on one zero, their energies agreed within 0.13 meV per atom in nine of ten, but about one magnetic run in fifty ended in another state."}, "notes": ["DFT took every step of the relaxation. No distortion of lower symmetry was looked for, except any that an order of spins or orbitals brings, so the crystal may be unstable against one.", "The hull is built from a list of measured and predicted phases of these elements, in the same method. Most of those were relaxed by a learned potential and then loosely by DFT, which in a few left the potential's cell as it was.", "A label such as F1 counts that element's sites, in the structure's order.", "Our list of phases has no other structure of this formula, so none was compared.", "The gap of a halide in r²SCAN is typically 25 to 35% too narrow, by our tests."], "caution": "Some of these results are doubtful; see the notes after them.", "structure": {"cell": {"a": 4.91, "b": 8.19, "c": 8.865, "alpha": 115.59, "beta": 97.34, "gamma": 107.05}, "sites": [["Cs", "2i", -0.0029, 0.3331, 0.1751], ["As", "2i", 0.34, 0.1476, 0.7111], ["Br", "2i", 0.5041, 0.7897, 0.5861], ["F", "2i", 0.2709, 0.7411, 0.1972], ["F", "2i", 0.3023, 0.1305, 0.9034], ["F", "2i", 0.328, 0.3852, 0.8056]], "relaxed_in": "r²SCAN", "before_relaxation": {"source": "a calculated one from the Open Quantum Materials Database", "space_group": "P-1", "cell": {"a": 4.663, "b": 7.678, "c": 8.632, "alpha": 112.47, "beta": 98.17, "gamma": 104.65}, "sites": [["Cs", "2i", 0.0075, 0.3275, 0.17], ["As", "2i", 0.3406, 0.1462, 0.706], ["Br", "2i", 0.4629, 0.7713, 0.5678], ["F", "2i", 0.2501, 0.765, 0.2021], ["F", "2i", 0.2937, 0.1112, 0.9027], ["F", "2i", 0.3549, 0.4064, 0.8098]]}}, "values": {"formation_energy_eV_per_atom": -2.231, "energy_above_hull_meV_per_atom": 0, "cohesive_energy_eV_per_atom": 3.48, "band_gap_eV": 4.58, "gap_is_direct": false, "least_direct_gap_eV": 4.63, "density_g_per_cm3": 3.9, "volume_Å3_per_atom": 24.47, "magnetic_order": "none", "dimensions_of_bonding": 3, "is_polar": false, "nearest_neighbours_Å": {"As–F": 1.76, "As–Br": 3.04, "Cs–F": 3.11}, "neighbours": {"Cs": "7 F at 3.11 to 3.37 Å and 3 Br (1 at 3.64, 1 at 3.67 and 1 at 3.73 Å) [1 more F at 3.96 Å]", "As": "3 F (1 at 1.76, 1 at 1.78 and 1 at 1.80 Å) and 2 Br at 3.04 and 3.05 Å [AsF₃ trigonal pyramid]", "Br": "2 As at 3.04 and 3.05 Å (89° apart) and 3 Cs (1 at 3.64, 1 at 3.67 and 1 at 3.73 Å)", "F1": "1 As at 1.76 Å and 2 Cs at 3.11 and 3.12 Å", "F2": "1 As at 1.80 Å and 3 Cs (1 at 3.12, 1 at 3.35 and 1 at 3.36 Å)", "F3": "1 As at 1.78 Å and 2 Cs at 3.13 and 3.37 Å"}, "shortest_distances_of_other_pairs_Å": {"Cs–As": 4.13}, "lowest_mixture_of_other_formulas": [{"formula": "CsAs4F13", "space_group": "I-4", "share_of_atoms": 0.692, "formation_energy_eV_per_atom": -2.396, "structure_is_from": "the Materials Project"}, {"formula": "CsBr", "space_group": "Pm-3m", "share_of_atoms": 0.218, "formation_energy_eV_per_atom": -2.027, "structure_is_from": "the Materials Project"}, {"formula": "Cs3As2Br9", "space_group": "P-3m1", "share_of_atoms": 0.09, "formation_energy_eV_per_atom": -1.232, "structure_is_by_analogy": true}], "energy_above_that_mixture_meV_per_atom": -20, "lower_form_from_a_second_start": {"space_group": "C2/m", "cell": {"a": 14.873, "b": 5.224, "c": 8.622, "beta": 121.05}, "sites": [["Cs", "4i", 0.0758, 0, 0.3262], ["As", "4i", 0.3006, 0, 0.8958], ["Br", "4i", 0.3484, 0, 0.291], ["F", "4i", 0.3004, 0, 0.6876], ["F", "8j", 0.1026, 0.2606, 0.0191]]}}, "notes_on_the_results": {"notes": ["Through its 2 Br and 3 F, As shares an edge with 1 As. That count leaves out Cs.", "Started from a learned potential's guess instead, DFT relaxes the crystal into another form, with space group C2/m and 23.91 Å³ per atom, which is 5 meV per atom lower.", "Neighbours in that form: Cs has 7 F (2 at 3.10, 3 at 3.18 and 2 at 3.23 Å) and 5 Br (2 at 3.89, 2 at 4.16 and 1 at 4.22 Å). As has 3 F (2 at 1.76 and 1 at 1.79 Å) and 1 Br at 3.10 Å [AsF₃ trigonal pyramid]. Br has 1 As at 3.10 Å and 5 Cs (2 at 3.89, 2 at 4.16 and 1 at 4.22 Å). F1 has 1 As at 1.79 Å and 3 Cs (1 at 3.18 and 2 at 3.23 Å). F2 has 1 As at 1.76 Å and 2 Cs at 3.10 and 3.18 Å. The shortest Cs–As distance is 4.18 Å.", "The other values and the later notes are of the crystal, and not of that form.", "The formation energy is relative to bcc Cs, black As (not its usual form), solid Br₂ and F₂ molecules.", "No moments survive from a start with parallel spins.", "The band gap is indirect, from a point near k = (−0.19, 0.28, 0.4) to the zone-boundary point k = (0.5, −0.5, 0.5). The least direct gap lies at a point near k = (0.02, 0.43, −0.4). Here k is in the reciprocal axes of the conventional cell."]}, "run_times": {"relaxation_and_ground_state": ["The learned potential PET-MAD, first guess at the structure, which DFT may not use (12 atoms): 15 s on 4 vCPUs (AMD EPYC).", "r²SCAN single point, 2 runs (12 atoms, spin-polarised): 15 s (45 k-points) and 17 s (36 k-points) on 4 vCPUs (AMD EPYC).", "r²SCAN single point (12 atoms, 144 k-points): 12 s on 16 vCPUs (AMD EPYC).", "r²SCAN relaxation, 6 runs (12 atoms): from 6 s (45 k-points, 2 steps) to 15 s (36 k-points, 11 steps) on 16 vCPUs (AMD EPYC), summing to 57 s.", "r²SCAN single point with band energies, 3 runs (12 atoms, 45 k-points): from 8 s (bands at 147 k-points) to 9 s (bands at 75 k-points) on 16 vCPUs (AMD EPYC), summing to 25 s.", "Together these used 28 vCPU-minutes."]}}